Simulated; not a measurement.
{"step": "CH2C(O)CHCCHC* → CHC(O)CHCCHC* + H*", "face": "Ru(0001)", "about": "Part of a network of reactions for the thermal atomic layer deposition of Ru on itself. The slab was cut from the crystal at rev-vdW-DF2's lattice (a = 2.711, c = 4.276 Å), and is 6.4 Å thick, with its lowest 50% of atoms held. In rev-vdW-DF2's tests of this slab with Cl, CO and an adatom, a finer k-mesh than the energies' moved an energy of adsorption by up to 0.01 eV (0.5%), a wider cell (where the site was the same) by 0.01 eV (0.6%), and more held layers by 0.07 eV (3.3%), where the percentages are of those energies' mean size.", "method": "Plane-wave PAW DFT in our DFT code. rev-vdW-DF2 made the structures and vibrations, from starts that learned potentials proposed, and r²SCAN+rVV10, optB88-vdW and RPBE are single points on those structures. optB88-vdW is close kin to rev-vdW-DF2, so their agreement shows little, and RPBE has no dispersion, so it binds large fragments too weakly. A star marks what is adsorbed. Each fragment is alone in its cell on a clean face, where a film that grows is crowded and rough. Energies are electronic, with no zero-point energy unless they say so. The slab is Ru64, with its lowest 32 atoms held, in a cell of 1.02 nm² by 22.5 Å, with a dipole correction. Its k-mesh is 2×2 shifted for structures and 3×3 shifted for energies, which are extrapolated from a Gaussian smearing of 0.2 eV. Each energy had a search for lower electronic states. rev-vdW-DF2's also tested for a magnet, and the other methods have spin only where it found one. Wavenumbers are with the slab held still, so by the reduced mass the stretch of a bond to one of its atoms is too low, by up to about half where that atom is much the lighter. Reactants and products are each at their lowest found, and apart, from runs that aren't among those timed here. Atoms count as bonded within 1.22 times the sum of their covalent radii plus 0.1 Å, and hollows of different stacking aren't told apart.", "search": "The learned potential PET-MAD began 18 scans and 40 guesses with the bonds half made, and refined the lowest, which it also tried at 24 other places. Another learned potential climbed from 32 copies of the lowest tops. DFT tried 2 of the lowest paths, and a lower one may exist. Moves between sites and conformers are taken to be faster than the step. One calculator jumped between all these structures, which is the likely cause of any warning on its trajectory's energy.", "known_errors": ["Against 15 barriers of small molecules on Ru, Rh, Ir and NiAl, derived from measurements (three are those of functionals that match molecular beams, one of them RPBE), the mean absolute error was 0.41 eV (46% of the mean size) in rev-vdW-DF2, 0.50 (55%) in r²SCAN+rVV10, 0.35 (39%) in optB88-vdW and 0.16 (18%) in RPBE. On average rev-vdW-DF2 put the 7 from the gas 0.56 eV (77%) too low, the 5 splittings on the surface 0.29 eV (31%) too low and the 3 recombinations 0.28 eV (22%) too high. In rev-vdW-DF2, 29 differences between them of over 0.2 eV (0.87 on average) were 58% off, and 86% had the right sign. So rev-vdW-DF2 missed our pass mark (0.2 eV and 25%, with differences under 50% off and 85% right in sign). RPBE met it. Trends between faces are barely tested. No measured case had a halogen, a precursor or a large ligand, or was on Mo or a silicide.", "A random 162 steps were searched again on PET-MAD alone, about three times as hard and from another seed. In rev-vdW-DF2 its top was over 0.1 eV lower (about 14% of a typical barrier) in 24, and that much higher in 11. Only 10 of the lower ones were converged saddles that lead to the products, and those were at most 0.5 eV lower.", "As a test of the program alone, VASP made r²SCAN+rVV10 single points on the same structures for 1099 steps of smaller fragments without spin. Its barriers differed from our DFT code's by a mean 0.004 eV (0.6% of their mean size), and by at most 0.03."], "outcome": "The top is a saddle that was converged on DFT's forces, with a negative curvature along its mode. DFT relaxations from its two sides gave the structures before and after it. Those could stop at 0.05 eV/Å, so either may be a shelf and no true minimum.", "top_above_the_reactants_eV": {"rev-vdW-DF2": 0.81, "r²SCAN+rVV10": 0.8, "optB88-vdW": 0.91, "RPBE": 0.9, "range": "0.11 eV, 13% of their mean size (0.11 eV without RPBE)"}, "reaction_energy_eV": {"rev-vdW-DF2": 0.24, "r²SCAN+rVV10": 0.2, "optB88-vdW": 0.35, "RPBE": 0.34, "range": "0.15 eV, 53% of their mean size (0.15 eV without RPBE)", "signs": "agree"}, "rates": {"about": "By transition-state theory, at kT/h over the highest in free energy of the top and the two sides, with no tunnelling, diffusion or count of equivalent paths. Where two fragments meet, a constant is per site, and is to be multiplied by both coverages. The adsorbate's atoms vibrate harmonically on a rigid slab, with imaginary modes and those under 50 cm⁻¹ raised to that, which understates the entropy of what is loosely bound.", "°C": [200, 300, 400], "forward": {"rev-vdW-DF2_zero_point_change_to_the_top_eV": -0.15, "rev-vdW-DF2_prefactor_over_the_top_at_300_°C_per_s": "7.5e+12", "log10_rate_constant_per_s": {"rev-vdW-DF2": [5.8, 7.1, 8.0], "r²SCAN+rVV10": [5.9, 7.2, 8.1], "optB88-vdW": [4.7, 6.2, 7.2], "RPBE": [4.9, 6.3, 7.4], "range": [1.2, 1.0, 0.9], "range_without_RPBE": [1.2, 1.0, 0.9]}}, "backward": {"rev-vdW-DF2_zero_point_change_to_the_top_eV": -0.01, "rev-vdW-DF2_prefactor_over_the_top_at_300_°C_per_s": "1.2e+13", "log10_rate_constant_per_s": {"rev-vdW-DF2": [7.1, 8.2, 9.0], "r²SCAN+rVV10": [6.7, 7.9, 8.7], "optB88-vdW": [7.1, 8.2, 9.0], "RPBE": [7.2, 8.3, 9.0], "range": [0.5, 0.4, 0.3], "range_without_RPBE": [0.4, 0.3, 0.3]}}}, "in_rev-vdW-DF2": {"apart": {"CH2C(O)CHCCHC*": "C to 3 Ru (×2); C to 1 Ru (×4); O to 1 Ru", "CHC(O)CHCCHC*": "C to 3 Ru; C to 1 Ru (×3); C to 2 Ru (×2); O to 1 Ru", "H*": "H to 3 Ru"}, "along_the_path": {"before": {"eV_against_the_top_on_the_structures_mesh": -0.82, "parting_C8–H9_Å": 1.1, "bonded": "C to 3 Ru (×2); C to 1 Ru (×4); O to 1 Ru"}, "top": {"eV_against_the_top_on_the_structures_mesh": 0.0, "parting_C8–H9_Å": 1.66, "bonded": "C to 3 Ru; C to 1 Ru (×3); C to 2 Ru (×2); H to 1 Ru; O to 1 Ru"}, "after": {"eV_against_the_top_on_the_structures_mesh": -0.5, "parting_C8–H9_Å": 2.59, "bonded": "C to 3 Ru; C to 1 Ru (×3); C to 2 Ru (×2); H to 3 Ru; O to 1 Ru"}}, "at_the_top": {"bonds_to_the_slab_Å": {"C1–Ru(s)": [1.99, 1.99, 2.1], "C2–Ru(s)": [2.22], "C4–Ru(s)": [2.1, 2.29], "C5–Ru(s)": [2.21], "C7–Ru(s)": [2.21], "C8–Ru(s)": [2.04, 2.19], "H9–Ru(s)": [1.67], "O11–Ru(s)": [2.04]}, "own_bonds_Å": {"C1–C2": 1.43, "C2–C4": 1.44, "C4–C5": 1.45, "C5–C7": 1.45, "C7–C8": 1.47, "C7–O11": 1.31}, "bader_charge_e": -1.49, "bader_charges_e": {"C1": -0.5, "C2": -0.08, "C4": -0.23, "C5": -0.11, "C7": 0.64, "C8": -0.3, "O11": -1.04}, "work_function_eV": {"clean": 5.3, "with_it": 4.81}, "d_band_centre_of_the_bonded_atoms_when_clean_eV": -1.46, "largest_move_of_a_slab_atom_Å": 0.23, "wavenumbers_cm-1": "850i 161 182 255 315 362 369 378 412 436 453 474 519 576 595 627 661 791 817 832 888 1034 1101 1126 1158 1178 1289 1316 1354 1786 2957 2988 2999", "structure_Å": "C1 0.00 0.00 1.23; C2 1.09 -0.27 2.12; H3 0.99 -0.98 2.95; C4 2.38 0.26 1.76; C5 3.53 -0.46 2.27; H6 3.36 -1.35 2.89; C7 4.91 -0.04 2.09; C8 5.74 -1.20 1.74; H9 7.36 -0.85 1.68; H10 5.73 -2.07 2.42; O11 5.33 1.20 2.04; Ru(s) 1.45 -0.94 0.03; Ru(s) 0.05 1.59 0.04; Ru(s) -1.33 -0.94 0.09; Ru(s) 2.73 1.46 0.07; Ru(s) 4.18 -0.97 0.22; Ru(s) 6.90 -0.96 0.07; Ru(s) 5.48 1.48 0.02"}}, "run_times": ["a search for a fragment's poses with the learned potential PET-MAD (75 atoms): 507 s on 16 vCPUs (AMD EPYC).", "a search for a step's saddles with the learned potential PET-MAD (75 atoms): 358 s on 16 vCPUs (AMD EPYC).", "rev-vdW-DF2 search for a saddle and its ends in our DFT code, with the learned potential PET-MAD choosing the steps (75 atoms): 470 s on 16 vCPUs (AMD EPYC).", "rev-vdW-DF2 relaxation of a slab in our DFT code (64 atoms): 29 s on 16 vCPUs (AMD EPYC).", "rev-vdW-DF2 single point on a slab in our DFT code, with a search for lower electronic states, 3 runs (64 to 75 atoms): 16 to 310 s each on 16 vCPUs (AMD EPYC).", "r²SCAN+rVV10 single point on a slab in our DFT code, with a search for lower electronic states, 2 runs (64 to 75 atoms): 130 to 161 s each on 16 vCPUs (AMD EPYC).", "optB88-vdW single point on a slab in our DFT code, with a search for lower electronic states, 2 runs (64 to 75 atoms): 32 to 42 s each on 16 vCPUs (AMD EPYC).", "RPBE single point on a slab in our DFT code, with a search for lower electronic states, 2 runs (64 to 75 atoms): 24 to 36 s each on 16 vCPUs (AMD EPYC).", "searches for saddles and their ends with a learned potential, and not DFT (75 atoms): 6 s on one shared H100.", "rev-vdW-DF2 force constants of an adsorbate by finite differences in our DFT code, 2 runs (75 atoms): 427 to 615 s each on 16 vCPUs (AMD EPYC)."]}